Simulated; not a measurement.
{"formula": "Ba2Pt3SnO12", "space_group": "Cm", "property": "magnetic moments under pressure", "method": {"name": "r²SCAN, from cells of slightly less and more volume with the shape and atoms relaxed, at 0 K", "program": "dft", "known_error": "In our tests of r²SCAN on three strongly magnetic metals, the net moment's fall with pressure was within 12% of the measured one in two of them, but three times too small in YFe₂, and in 29 crystals whose d ln m/d ln V was 1 or more, another meta-GGA found no magnetic order in half, and typically differed by a factor of two in the rest."}, "notes": ["The values leave out spin–orbit coupling.", "The remaining notes are on the crystal's structure and ground state.", "Without a U, r²SCAN can turn an insulating oxide or halide with moments into a metal.", "The magnetic orders were compared without spin–orbit coupling, which is strong on Pt, and can change which is lowest.", "r²SCAN can give a metal moments that are too large, or that the real one lacks, and can choose the wrong order."], "caution": "Some of these results are doubtful; see the notes after them.", "values": {"log_moment_slope_with_log_volume": null, "hydrostatic_bulk_modulus_GPa": null}, "structure": {"cell": {"a": 12.334, "b": 7.1, "c": 7.151, "beta": 124.59}, "sites": [["Ba", "2a", 0, 0, 0], ["Ba", "2a", 0.2401, 0, 0.7241], ["Pt", "2a", 0.5878, 0, 0.3699], ["Pt", "4b", 0.337, 0.2507, 0.3651], ["Sn", "2a", 0.5903, 0, 0.8674], ["O", "2a", 0.2633, 0, 0.3264], ["O", "2a", 0.5025, 0, 0.041], ["O", "2a", 0.6801, 0, 0.7004], ["O", "2a", 0.9104, 0, 0.4088], ["O", "4b", 0.2016, 0.2887, 0.4216], ["O", "4b", 0.2097, 0.2703, 0.0338], ["O", "4b", 0.4539, 0.2142, 0.6963], ["O", "4b", 0.4725, 0.2105, 0.3116]], "relaxed_in": "r²SCAN", "starting_structure": "a calculated one from the Alexandria database"}, "ground_state": {"method": "r²SCAN", "program": "dft", "energy_above_hull_meV_per_atom": 121, "magnetic_order": "ferromagnetic", "kind_of_order_is_decided_in_this_method": false}, "notes_on_the_results": {"notes": ["Under pressure the structure rearranges, with atoms moving by up to 0.15 Å, so the numbers that follow may be far off, and don't count as results. With 2% less and more volume (steps of 0.02 in ln V), and the shape and atoms relaxed, in the same magnetic order, the pressure changes by +1.80 and −1.59 GPa, which is a bulk modulus of 84.8 GPa. Each 1% of volume changes a by 0.33%, b by 0.26% and c by 0.34%, and the angles too. The integral of the spin density's size, which is 0.23 μB per atom, changes by −0.11% when squeezed and by +0.11% when stretched, so d ln m/d ln V is 0.05. The net moment doesn't change.", "Its elastic constants didn't settle whether the structure is mechanically stable, and these results are for it with its symmetry kept.", "The remaining notes are on the crystal's structure and ground state.", "The crystal's relaxation began in space group R-3m with 18 atoms in the primitive cell, and didn't keep that symmetry.", "The magnetic order is undecided, since the lowest states are too close to rank with confidence.", "Spin–orbit coupling takes the ground state's density of states at the Fermi level from 0.26 to 0.35 per eV per atom."]}, "run_times": {"this_property": ["r²SCAN relaxation in a fixed cell, 9 runs (36 atoms, 192 k-points, spin-polarised): from 2.4 min (3 steps) to 13 min (6 steps) on 16 vCPUs, summing to 57 min."]}}